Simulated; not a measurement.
{"formula": "Rb2Mo(O2)4", "space_group": "P2_1/c", "property": "Bader charges", "method": {"name": "r²SCAN, with Bader's analysis of the density", "program": "our DFT code", "known_error": "In our tests on over 100 crystals, our DFT code's and VASP's mean charges of an element differed by 0.01 e in the median, and by about 0.3 e at most, in perchlorates, where our DFT code's match a calculation with all the electrons."}, "notes": ["A Bader charge is not an oxidation state: in a salt it's usually smaller, and in an alloy it also counts how the atoms share the space.", "Our own script averages the atoms' charges, and gives any maximum of the density on a bond between two like atoms of a non-metal or metalloid to those atoms.", "The remaining notes are on the crystal's structure and ground state.", "The gap in r²SCAN is typically 20 to 30% too narrow, by our tests."], "structure": {"cell": {"a": 6.925, "b": 8.621, "c": 13.274, "beta": 116.52}, "sites": [["Rb", "4e", 0.0102, 0.0237, 0.2684], ["Rb", "4e", 0.3439, 0.1908, 0.0899], ["Mo", "4e", 0.3183, 0.7223, 0.0858], ["O", "4e", 0.0769, 0.697, 0.6098], ["O", "4e", 0.1456, 0.7375, 0.9213], ["O", "4e", 0.2078, 0.5114, 0.0827], ["O", "4e", 0.2772, 0.6236, 0.4688], ["O", "4e", 0.2818, 0.6211, 0.6831], ["O", "4e", 0.3617, 0.5588, 0.1959], ["O", "4e", 0.3694, 0.2323, 0.8404], ["O", "4e", 0.427, 0.1449, 0.4251]], "relaxed_in": "r²SCAN", "starting_structure": "a calculated one from the Materials Cloud three-dimensional crystals database, as copied in the data set Massive Atomic Diversity"}, "values": {"mean_charges_e": {"Rb": 0.91, "Mo": 2.74, "O": -0.57}, "mean_basin_volumes_Å3": {"Rb": 25.9, "Mo": 8.5, "O": 14.6}}, "ground_state": {"method": "r²SCAN", "program": "our DFT code", "energy_above_hull_meV_per_atom": 277, "magnetic_order": "none"}, "run_times": {"this_property": ["Our DFT code, r²SCAN single point with Bader charges (44 atoms, 72 k-points): 33 s on 16 vCPUs (AMD EPYC)."]}}